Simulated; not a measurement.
{"formula": "AgIrTeO6", "space_group": "P-31c", "property": "lattice thermal conductivity", "of": {"temperature_K": 300}, "method": {"name": "the phonons' Boltzmann equation with three-phonon, four-phonon and isotope scattering but none by electrons or spins, and wave-like tunnelling between branches, on forces from r²SCAN", "program": "The DFT code, phono3py 4.13 and FourPhonon 1.3, with our own scripts for the force constants", "known_error": "In our test of r²SCAN near 300 K on 44 crystals that are bonded in three dimensions, it lay typically 13% above single crystals' measured values and 50% above polycrystals', and one in ten was off by a factor of 2. None of those was a metal or a magnet, or held hydrogen."}, "notes": ["The crystal is taken as perfectly ordered, and any mixing of its elements on one kind of site, as in a solid solution, would usually lower the conductivity, and greatly if their masses differ widely.", "The conductivity is a mean over directions, for the perfect lattice as it is at 0 K, whether or not that survives to this temperature.", "The force constants were fitted to the forces in 78 randomly displaced supercells, without the long-range forces of Born charges, which need a gap.", "The forces are those of the antiferromagnetic state that was calculated, at 0 K. Heat that the spins carry is left out, and so is their scattering of phonons. That scattering would lower the lattice's part, above all where the spins are disordered.", "In r²SCAN the crystal has no gap, or one of under 0.1 eV. Heat that electrons carry, which is most of a good metal's, is left out, and so is their scattering of phonons. In our test, InAs, InSb and black phosphorus, whose calculated gaps are under 0.1 eV, came within 13% of their measured conductivities. Cu, TiC and θ-TaN came within 15% of the lattice's part in published calculations that have that scattering, but W was 4 times as high. Al was about 2 to 3.5 times as high as published even without it. TiN, HfN, TaC and NbC, which were checked for their high values, were 4 to 9 times as high as published lattice parts.", "The strongest bonds set the cubic forces' share, which says little of a loosely held atom.", "The carriers' medians are weighted by the heat that each mode carries, and that of the free path needn't be the product of the other two. These medians follow whichever modes still carry the heat, so more scattering can raise them.", "The carriers' speed along a direction is only its part that way, and the figures that name no direction are of the mean.", "Branches are counted from the lowest at each wavevector.", "The phonons' mesh has 405 wavevectors, and a listed mode's share of the heat is that of all its equivalent wavevectors together. The modes nearest Γ also stand for the longer waves that the mesh misses, so their shares, and those of the lowest frequencies, depend on the mesh.", "Tunnelling between branches is in the conductivity, and is left out of the shares of the heat and of the medians.", "The heat capacity and the diffusivity too are the vibrations' alone.", "The supercells' electrons are smeared by 0.2 eV, which weakens any anomaly that comes from the Fermi surface.", "Wavevectors q are in the reciprocal axes of the conventional cell.", "The values leave out spin–orbit coupling.", "The remaining notes are on the crystal's structure and ground state.", "The magnetic orders were compared without spin–orbit coupling, which is strong on Ir, and can change which is lowest.", "r²SCAN can choose the wrong magnetic order, or give one to a crystal that really has none."], "caution": "Some of these results are doubtful; see the notes after them.", "structure": {"cell": {"a": 5.224, "c": 9.811}, "sites": [["Ag", "2b", 0, 0, 0], ["Ir", "2c", "1/3", "2/3", 0.25], ["Te", "2d", "2/3", "1/3", 0.25], ["O", "12i", -0.0008, 0.3734, 0.1404]], "relaxed_in": "r²SCAN", "starting_structure": "a calculated one from the Alexandria database"}, "values": {"conductivity_W_per_m_K": 6.1, "conductivity_by_axis_W_per_m_K": {"a": 8.3, "b": 8.3, "c": 1.6}, "isotopically_pure_conductivity_W_per_m_K": 6.1, "conductivity_in_100_nm_grains_W_per_m_K": 4.1, "conductivity_by_axis_within_one_100_nm_grain_W_per_m_K": {"a": 5.6, "b": 5.6, "c": 1.2}, "frequency_below_which_heat_is_carried_in_100_nm_grains_cm-1": {"50%": 61, "90%": 167}, "percent_of_heat_by_the_lowest_three_branches_in_100_nm_grains": 44, "lattice_thermal_diffusivity_mm2_per_s": 2.5, "isochoric_heat_capacity_MJ_per_m3_K": 2.48, "heat_carriers": {"median_free_path_nm": 28, "median_speed_km_per_s": 2.3, "median_lifetime_ps": 13, "percent_of_heat_capacity_that_carries_half_the_heat": 1.4}, "heat_carriers_along_the_best_direction": {"median_speed_km_per_s": 2.0, "median_lifetime_ps": 13, "percent_of_heat_capacity_that_carries_half_the_heat": 0.93}, "heat_carriers_along_the_worst_direction": {"median_speed_km_per_s": 1.1, "median_lifetime_ps": 14, "percent_of_heat_capacity_that_carries_half_the_heat": 0.53}, "frequency_below_which_heat_is_carried_cm-1": {"50%": 53, "90%": 149}, "percent_of_heat_by_frequency_cm-1": {"0 to 25": 10, "25 to 50": 36, "50 to 75": 27, "75 to 100": 9, "100 to 125": 4, "125 to 150": 3, "150 to 175": 4, "175 to 200": 0, "200 to 225": 1, "225 to 250": 2, "over 250": 4}, "percent_of_heat_by_branch": {"1": 13, "2": 21, "3": 10, "4": 25, "5": 7, "6": 6, "7 to 54": 17}, "modes_that_carry_the_most_heat": [{"branch": 4, "at": "q = (1/9, 0, 1/5)", "equivalent_wavevectors": 12, "frequency_cm-1": 48, "speed_km_per_s": 5.1, "lifetime_ps": 26, "percent_of_heat": 9.3}, {"branch": 4, "at": "q = (1/9, 0, 0)", "equivalent_wavevectors": 6, "frequency_cm-1": 46, "speed_km_per_s": 5.4, "lifetime_ps": 36, "percent_of_heat": 9.0}, {"branch": 2, "at": "q = (1/9, 0, 0)", "equivalent_wavevectors": 6, "frequency_cm-1": 22, "speed_km_per_s": 2.5, "lifetime_ps": 86, "percent_of_heat": 4.8}, {"branch": 5, "at": "q = (1/9, 0, 2/5)", "equivalent_wavevectors": 12, "frequency_cm-1": 53, "speed_km_per_s": 4.1, "lifetime_ps": 14, "percent_of_heat": 2.7}, {"branch": 2, "at": "q = (1/9, 0, 1/5)", "equivalent_wavevectors": 12, "frequency_cm-1": 24, "speed_km_per_s": 2.4, "lifetime_ps": 28, "percent_of_heat": 2.3}, {"branch": 2, "at": "q = (2/9, −1/9, 1/5)", "equivalent_wavevectors": 6, "frequency_cm-1": 39, "speed_km_per_s": 2.4, "lifetime_ps": 58, "percent_of_heat": 2.0}, {"branch": 2, "at": "q = (1/9, 1/9, 0)", "equivalent_wavevectors": 6, "frequency_cm-1": 38, "speed_km_per_s": 2.5, "lifetime_ps": 45, "percent_of_heat": 1.8}, {"branch": 1, "at": "q = (1/9, 0, 1/5)", "equivalent_wavevectors": 12, "frequency_cm-1": 22, "speed_km_per_s": 2.2, "lifetime_ps": 22, "percent_of_heat": 1.5}], "heat_capacity_weighted_anharmonic_linewidth_percent_of_frequency": 1.8, "cubic_forces_at_classical_thermal_displacements_percent_of_harmonic": 15, "four_phonon_percent_of_heat_carrying_phonons_scattering": 11, "tunnelling_percent_of_conductivity": 4}, "ground_state": {"method": "r²SCAN", "program": "dft", "energy_above_hull_meV_per_atom": 22, "magnetic_order": "antiferromagnetic", "kind_of_order_is_decided_in_this_method": false}, "notes_on_the_results": {"notes": ["The conductivity would be 13% higher without four-phonon scattering, and 1% lower in the relaxation-time approximation.", "Our own correction for the longest sound waves, which phono3py's mesh samples poorly, gives 12% of the conductivity.", "The grains' walls are taken to scatter every phonon. The conductivity in grains includes 0.23 W/(m K) of tunnelling, which was calculated again with the walls' scattering added to the modes' widths. The values by axis within one grain include tunnelling.", "Tunnelling isn't calculated again for the mean values without four-phonon scattering and with one isotope of each element, but is held at 0.23 W/(m K).", "By the fitted force constants, the lowest optical mode at Γ is 34 cm⁻¹, moving the atoms mostly perpendicular to c, with 46% of its kinetic energy on Ir, 30% on Te and 24% on O; and the lowest mode of the waves that double the cell, at A, is 22 cm⁻¹, moving the atoms mostly perpendicular to c, with 40% of its kinetic energy on Ir, 26% on Te, 20% on O and 14% on Ag. Under 40 cm⁻¹ the fit can be off by tens of cm⁻¹, and can hide a weak instability. A mode can be low because its atoms are heavy, so these shares needn't show which atom is held most loosely.", "A separate calculation of its harmonic spectrum, by frozen waves, found no imaginary mode at its own wavevectors.", "The remaining notes are on the crystal's structure and ground state.", "The magnetic order is undecided, since the states that were compared may fill their orbitals differently.", "Without a U, the gap in r²SCAN of a compound with moments on an open d shell can be several times too narrow."]}, "run_times": {"this_property": ["Drawing of randomly displaced supercells: 3 s on 4 vCPUs (AMD EPYC).", "r²SCAN single point, 82 runs (spin-polarised): from 31 s (54 atoms, 3×3×3 k-mesh) to 3.0 min (90 atoms, 36 k-points) on 16 vCPUs (AMD EPYC), summing to 2.2 h.", "phono3py and FourPhonon, phonon Boltzmann transport with three-phonon scattering and randomly sampled four-phonon processes, after a fit of force constants to given forces (18 atoms, 405 three-phonon q-points): 3.6 min on 16 vCPUs (AMD EPYC).", "Together these used 36 vCPU-hours."]}}